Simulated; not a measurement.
{"material": "amorphous SiO₂/largely crystalline HfO₂ with an oxide layer of 50% Li and 50% Sc", "family": "dipole layers between amorphous silica and largely crystalline hafnia", "design": {"dopant": "Sc", "codopant": "Li", "share": 50}, "added_cations_1e14_per_cm2": {"Li": 3.63, "Sc": 3.63}, "method": "Learned potentials made this structure. NEP89 quenched the two films, and PET-MAD relaxed them, and then, with every mass set to 25 u, melted the middle of the stack at 5000 K, held it at 3200 K for 4.5 ps, cooled it to 1400 K in 9 ps and then to 100 K, and relaxed it. r²SCAN at 500 eV (PAW, Γ point, dipole correction) then relaxed it for up to 12 steps, towards 0.12 eV/Å. Atoms tagged 0 stayed where the potentials put them, and those tagged 2 moved as one body. The undoped stacks' and crystalline oxides' values were calculated beforehand in the DFT code, with the same PAW files. A threshold shift is the vacuum step of a blank, which is the same stack with a layer of HfO₂, less this stack's.", "check_against_measurements": "This method missed its check: for six elements, differences between mean shifts were 0.32 V off, where 0.25 was allowed and predicting no change gives 0.44. That supports a large change's direction, and not its size. The other quantities are unchecked. No measured shift was compared for Li. Measured with Sc alone, in other stacks: −0.05 V for a whole film of its oxide, with fixed charge taken out (Adachi et al., ECS Transactions 11(4), 157, 2007).", "limits": "There is no silicon channel, gate metal or fixed charge, and the layer was put at the interface by hand. The potentials have no explicit long-range electrostatics. PET-MAD's energies favour large dipoles more than r²SCAN's do, so it probably exaggerates differences between layers. The slab's free faces can set its gap. The melt's height is fixed by an assumed volume for each oxide, which the added thickness mostly repeats.", "note": "This is one small glass. Its step scatters from glass to glass by 0.6 to 1.2 V, depending on the layer, so only the mean of many is a prediction. A state's shares are as the DFT code divides it among the atoms, and another division would give other shares.", "zero_of_the_shifts": "The blank only adds HfO₂ to HfO₂, which should shift nothing, yet its vacuum step lies 0.26 ± 0.05 V from that of the stack with no layer, for an unknown cause. So the zero of these shifts is unsure by about that much, and those from the blank were mostly more negative than the measured ones.", "threshold_shift_of_all_cells_V": {"mean": -0.654, "standard_error": 0.082, "cells": 128, "mean_from_the_stack_with_no_layer": -0.389}, "r2SCAN": {"vacuum_step_hafnia_less_silica_eV": -1.891, "slab_gap_eV": 3.875, "highest_filled_state_shares": {"O": 0.95, "Si": 0.02, "Hf": 0.02, "Li": 0.01, "Sc": 0.01}, "lowest_empty_state_shares": {"O": 0.41, "Si": 0.0, "Hf": 0.58, "Li": 0.0, "Sc": 0.0}, "threshold_shift_V": 0.925, "largest_force_left_eV_per_angstrom": 0.073, "dopants": {"Li": {"effective_coordination_number": 3.25, "oxygen_bond_angstrom": 1.946, "share_of_its_oxygens_on_Si": 0.6, "share_of_its_oxygens_on_Hf": 0.53}, "Sc": {"effective_coordination_number": 5.19, "oxygen_bond_angstrom": 2.086, "share_of_its_oxygens_on_Si": 0.5, "share_of_its_oxygens_on_Hf": 0.56}}, "Si_O_Si_bridges": 41, "oxygens_on_one_Si": 14, "O_O_bonds": 0}, "HSE06_on_that_structure": {"vacuum_step_hafnia_less_silica_eV": -2.06, "slab_gap_eV": 4.88}, "structure_from_the_learned_potentials": {"cell_angstrom": [10.5, 10.5, 28.0], "elements": "O Si Si Si O O O Si O O O O O O O Si O O Si Si O O Si O O Si O O Si O Si O Si O Si O O O Si O O O O O Si Si O O O Si O O O O Si O O Si O O O O O Si O Si O Si Si Si O O O O Hf O O O Hf Hf O Hf O Hf Hf O O Hf O O O O Hf O O O O Hf Hf O O O Hf O O Hf O O O O Hf O Hf Hf O O Hf Hf Hf O O O O O O O O O Hf O O Hf Hf Hf Hf O O O O Hf O O O O Li O Li O O Sc O Sc O Li Sc O Li Sc O O", "tags": "0001010110010101001110110111000101111000000100001001010101111010110001011212121111122222121211121222222211212221121212112122121111212212112221111111111111111111", "positions_angstrom": [[7.743, 0.365, 5.515], [9.655, 6.299, 8.133], [7.18, 1.645, 6.39], [10.417, 7.128, 10.889], [1.966, 5.513, 5.717], [4.045, 2.23, 11.057], [10.245, 7.582, 7.348], [2.187, 8.892, 10.154], [1.525, 10.189, 10.909], [6.762, 8.245, 5.32], [7.498, 1.3, 7.968], [9.668, 0.612, 10.594], [8.402, 5.485, 7.483], [1.288, 7.577, 10.145], [0.429, 5.288, 8.055], [9.945, 1.206, 15.238], [3.124, 0.401, 6.741], [3.268, 7.054, 7.479], [9.336, 6.938, 15.473], [4.776, 1.446, 12.277], [2.515, 3.777, 12.467], [9.973, 4.476, 5.763], [4.501, 7.281, 11.062], [5.924, 7.964, 11.522], [5.882, 6.712, 7.308], [10.098, 4.087, 15.24], [9.634, 8.534, 11.228], [7.5, 9.907, 9.954], [1.796, 0.036, 7.611], [5.55, 1.588, 6.19], [4.544, 6.226, 8.066], [0.418, 6.262, 12.143], [3.195, 3.532, 8.158], [9.429, 6.518, 9.723], [2.667, 3.085, 11.018], [3.091, 1.119, 15.636], [7.962, 7.766, 15.312], [1.057, 1.199, 8.505], [6.973, 10.341, 8.517], [4.412, 6.795, 5.181], [4.245, 4.676, 7.683], [9.366, 8.758, 5.329], [4.045, 2.17, 8.266], [3.545, 0.912, 13.229], [7.913, 9.271, 5.909], [8.308, 4.665, 6.086], [7.144, 5.593, 5.282], [2.264, 9.379, 8.656], [5.761, 2.342, 13.211], [2.872, 6.86, 5.901], [5.365, 10.351, 8.159], [4.719, 6.491, 9.647], [7.734, 9.245, 7.558], [3.611, 8.626, 10.791], [6.051, 6.814, 5.696], [1.27, 2.219, 10.941], [7.751, 3.126, 6.06], [8.718, 9.838, 11.035], [5.976, 9.136, 16.97], [2.715, 3.95, 9.659], [6.916, 3.601, 15.62], [1.903, 3.441, 7.146], [3.718, 6.388, 12.134], [0.908, 4.65, 6.622], [3.534, 3.586, 15.197], [6.179, 9.365, 12.317], [0.64, 10.018, 6.64], [0.274, 8.526, 6.149], [4.538, 0.976, 7.308], [0.72, 0.934, 10.158], [1.712, 7.989, 5.511], [0.623, 0.946, 14.156], [8.81, 4.36, 18.654], [2.146, 5.89, 20.998], [10.234, 2.598, 18.424], [10.119, 2.394, 20.791], [5.487, 0.156, 11.611], [2.147, 9.39, 21.001], [4.137, 2.658, 18.761], [5.053, 6.007, 18.749], [8.413, 9.402, 17.951], [10.308, 5.736, 18.567], [0.896, 9.359, 17.075], [3.613, 9.389, 22.398], [6.277, 0.646, 21.296], [7.392, 2.397, 20.999], [4.865, 5.895, 20.814], [6.277, 7.644, 21.297], [5.915, 0.728, 15.587], [4.908, 0.643, 22.771], [0.182, 7.616, 15.004], [7.723, 4.146, 22.815], [10.24, 9.363, 18.655], [6.496, 5.851, 17.314], [2.338, 2.627, 17.736], [7.39, 9.395, 21.002], [3.548, 0.63, 18.776], [3.613, 2.388, 22.398], [8.87, 2.394, 22.379], [10.162, 7.644, 22.746], [7.721, 0.647, 22.814], [10.118, 5.893, 20.791], [3.612, 5.889, 22.396], [4.864, 9.394, 20.815], [2.691, 6.145, 15.14], [2.151, 0.562, 17.244], [2.465, 7.638, 22.815], [0.236, 1.484, 16.672], [2.465, 4.139, 22.814], [4.908, 7.64, 22.772], [1.033, 0.639, 21.279], [9.213, 5.395, 14.935], [1.979, 7.91, 15.869], [1.033, 4.139, 21.276], [2.656, 8.908, 14.357], [2.464, 0.638, 22.819], [7.149, 3.807, 17.56], [8.87, 5.893, 22.379], [2.299, 4.546, 16.467], [0.887, 4.155, 19.23], [10.163, 4.141, 22.747], [0.576, 7.61, 19.239], [10.16, 0.644, 22.747], [4.908, 4.142, 22.773], [6.303, 7.699, 19.165], [4.866, 2.396, 20.816], [5.544, 2.402, 17.432], [6.188, 0.33, 19.039], [4.689, 9.374, 18.61], [3.782, 7.538, 18.762], [2.147, 2.388, 21.001], [7.323, 7.732, 17.293], [1.032, 7.64, 21.277], [8.868, 9.393, 22.379], [7.093, 0.511, 17.168], [7.392, 5.894, 21.0], [1.446, 6.216, 17.352], [8.323, 2.042, 17.846], [7.723, 7.644, 22.813], [6.277, 4.145, 21.297], [10.118, 9.394, 20.791], [3.683, 4.701, 18.041], [0.593, 0.69, 19.087], [9.333, 2.732, 14.795], [7.544, 2.841, 13.915], [0.042, 4.096, 16.84], [1.831, 10.107, 13.133], [3.415, 9.34, 16.871], [7.808, 9.807, 12.408], [4.275, 9.996, 14.966], [9.258, 6.834, 17.173], [2.278, 2.3, 14.114], [5.898, 4.113, 19.234], [7.673, 9.502, 14.439], [5.26, 2.576, 15.237], [8.644, 0.309, 15.519], [2.31, 6.621, 18.909], [2.165, 5.7, 13.101], [1.08, 4.085, 14.611], [5.739, 9.208, 13.839]]}, "structure_after_r2SCAN": {"cell_angstrom": [10.5, 10.5, 28.0], "elements": "O Si Si Si O O O Si O O O O O O O Si O O Si Si O O Si O O Si O O Si O Si O Si O Si O O O Si O O O O O Si Si O O O Si O O O O Si O O Si O O O O O Si O Si O Si Si Si O O O O Hf O O O Hf Hf O Hf O Hf Hf O O Hf O O O O Hf O O O O Hf Hf O O O Hf O O Hf O O O O Hf O Hf Hf O O Hf Hf Hf O O O O O O O O O Hf O O Hf Hf Hf Hf O O O O Hf O O O O Li O Li O O Sc O Sc O Li Sc O Li Sc O O", "tags": "0001010110010101001110110111000101111000000100001001010101111010110001011212121111122222121211121222222211212221121212112122121111212212112221111111111111111111", "positions_angstrom": [[7.743, 0.365, 5.515], [9.655, 6.299, 8.133], [7.18, 1.645, 6.39], [10.303, 7.204, 10.908], [1.966, 5.513, 5.717], [3.844, 2.344, 10.972], [10.245, 7.582, 7.348], [2.12, 8.962, 10.17], [1.464, 10.276, 10.902], [6.762, 8.245, 5.32], [7.498, 1.3, 7.968], [9.587, 0.609, 10.55], [8.402, 5.485, 7.483], [1.168, 7.692, 10.186], [0.429, 5.288, 8.055], [9.531, 1.566, 15.096], [3.124, 0.401, 6.741], [3.268, 7.054, 7.479], [8.927, 7.28, 15.328], [4.597, 1.639, 12.216], [2.302, 3.921, 12.375], [9.973, 4.476, 5.763], [4.447, 7.344, 11.062], [5.829, 8.098, 11.55], [5.882, 6.712, 7.308], [9.732, 4.432, 15.075], [9.477, 8.566, 11.304], [7.41, 9.898, 9.969], [1.796, 0.036, 7.611], [5.55, 1.588, 6.19], [4.544, 6.226, 8.066], [0.307, 6.345, 12.158], [3.195, 3.532, 8.158], [9.385, 6.555, 9.711], [2.478, 3.201, 10.948], [2.639, 1.404, 15.513], [7.542, 8.09, 15.159], [1.057, 1.199, 8.505], [6.973, 10.341, 8.517], [4.412, 6.795, 5.181], [4.245, 4.676, 7.683], [9.366, 8.758, 5.329], [4.045, 2.17, 8.266], [3.356, 1.172, 13.201], [7.913, 9.271, 5.909], [8.308, 4.665, 6.086], [7.144, 5.593, 5.282], [2.264, 9.379, 8.656], [5.536, 2.633, 13.087], [2.872, 6.86, 5.901], [5.365, 10.351, 8.159], [4.701, 6.544, 9.651], [7.734, 9.245, 7.558], [3.53, 8.672, 10.815], [6.051, 6.814, 5.696], [1.098, 2.31, 10.887], [7.751, 3.126, 6.06], [8.601, 9.886, 11.066], [5.525, 9.492, 16.815], [2.605, 4.037, 9.587], [6.532, 4.017, 15.474], [1.903, 3.441, 7.146], [3.676, 6.444, 12.135], [0.908, 4.65, 6.622], [3.14, 3.905, 15.072], [5.994, 9.551, 12.283], [0.64, 10.018, 6.64], [0.274, 8.526, 6.149], [4.538, 0.976, 7.308], [0.63, 0.98, 10.124], [1.712, 7.989, 5.511], [0.211, 1.25, 14.03], [8.371, 4.738, 18.494], [1.65, 6.278, 20.866], [9.774, 2.972, 18.276], [9.623, 2.782, 20.659], [5.342, 0.356, 11.557], [1.651, 9.778, 20.869], [3.715, 3.014, 18.607], [4.605, 6.379, 18.62], [7.961, 9.746, 17.813], [9.87, 6.11, 18.426], [0.454, 9.72, 16.949], [3.116, 9.777, 22.266], [5.781, 1.034, 21.164], [6.896, 2.785, 20.867], [4.368, 6.283, 20.682], [5.781, 8.032, 21.165], [5.474, 1.103, 15.494], [4.411, 1.031, 22.639], [-0.236, 8.0, 14.896], [7.227, 4.534, 22.683], [9.788, 9.74, 18.508], [6.029, 6.224, 17.173], [1.918, 2.984, 17.586], [6.893, 9.783, 20.869], [3.109, 0.998, 18.646], [3.116, 2.776, 22.266], [8.373, 2.782, 22.247], [9.665, 8.032, 22.614], [7.225, 1.035, 22.682], [9.622, 6.281, 20.659], [3.115, 6.277, 22.264], [4.368, 9.782, 20.683], [2.325, 6.471, 15.076], [1.71, 0.914, 17.123], [1.968, 8.026, 22.682], [-0.193, 1.853, 16.535], [1.968, 4.527, 22.682], [4.412, 8.028, 22.639], [0.536, 1.027, 21.147], [8.866, 5.749, 14.746], [1.565, 8.248, 15.754], [0.536, 4.527, 21.144], [2.313, 9.189, 14.244], [1.968, 1.026, 22.687], [6.709, 4.198, 17.416], [8.373, 6.281, 22.247], [1.891, 4.871, 16.361], [0.43, 4.524, 19.093], [9.667, 4.529, 22.615], [0.107, 7.992, 19.104], [9.664, 1.032, 22.615], [4.412, 4.53, 22.64], [5.858, 8.075, 19.023], [4.369, 2.784, 20.683], [5.11, 2.821, 17.266], [5.729, 0.725, 18.896], [4.246, 9.74, 18.47], [3.338, 7.906, 18.658], [1.651, 2.776, 20.868], [6.869, 8.088, 17.118], [0.536, 8.028, 21.144], [8.372, 9.781, 22.247], [6.678, 0.874, 17.032], [6.895, 6.282, 20.867], [1.018, 6.566, 17.23], [7.877, 2.415, 17.705], [7.226, 8.031, 22.681], [5.781, 4.533, 21.165], [9.621, 9.782, 20.659], [3.241, 5.064, 17.938], [0.127, 1.068, 18.954], [8.939, 3.089, 14.635], [7.193, 3.453, 13.736], [-0.376, 4.461, 16.686], [1.475, 10.337, 13.031], [2.971, 9.67, 16.774], [7.644, 9.959, 12.406], [3.929, 10.292, 14.868], [8.809, 7.166, 17.021], [1.915, 2.548, 13.997], [5.461, 4.497, 19.109], [7.384, 9.838, 14.355], [4.908, 2.958, 15.049], [8.229, 0.678, 15.409], [1.854, 7.004, 18.797], [2.053, 5.838, 13.074], [0.73, 4.356, 14.484], [5.465, 9.502, 13.786]]}, "run_times": ["melt and quench of 2 cells with the learned potential PET-MAD, 64 runs (160 atoms): 2,253 to 5,041 s each on 4 vCPUs (AMD EPYC, Intel Xeon).", "r²SCAN relaxation, 128 runs (160 atoms): 98 to 742 s each on 16 vCPUs (AMD EPYC, Intel Xeon).", "HSE06 single point, 4 runs (160 atoms): 437 to 565 s each on 16 vCPUs (AMD EPYC)."]}